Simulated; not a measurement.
{"formula": "ThIr2", "space_group": "Fd-3m", "property": "shifts of the vibrations at Γ with pressure", "method": {"name": "harmonic modes at Γ, from force constants by perturbation theory in r²SCAN, in cells with 2% less and more volume, with the shape and atoms relaxed", "program": "The DFT code, with our own scripts for the modes and their slopes", "known_error": "In our only test on a metal, Sb, the slope was nearly twice the measured one, while in 14 insulators without moments, half of 62 measured slopes, all under 10 cm⁻¹ per GPa, were met within 0.4."}, "notes": ["A Grüneisen parameter is −d ln ν/d ln V, and a slope is that times the frequency over the bulk modulus, both at zero pressure and 0 K.", "A line whose frequency is imaginary or zero is given no shift.", "In our tests, two codes' Grüneisen parameters differed by up to 0.15 for lines above 170 cm⁻¹, and mostly by up to 0.4 for those from 90 to 150, and none under 90 was compared. For a line near 90 cm⁻¹ that pressure softens fast, they were −5.9 and −4.4.", "A negative frequency is an imaginary one.", "The k-points can move a metal's low modes far: in our tests a denser mesh raised one by half in one metal, and made a large imaginary one real in another.", "The vibrations are calculated without spin–orbit coupling, which can shift them with such heavy atoms."], "caution": "Some of these results are doubtful; see the notes after them.", "structure": {"origin_choice": 2, "cell": {"a": 7.676}, "sites": [["Th", "8a", 0.125, 0.125, 0.125], ["Ir", "16d", 0.5, 0.5, 0.5]], "relaxed_in": "r²SCAN", "starting_structure": "a measured one from the Crystallography Open Database"}, "values": {"highest_mode_slope_cm-1_per_GPa": null, "highest_mode_gruneisen_parameter": null, "least_gruneisen_parameter_of_modes_from_50_cm-1": null, "modes": [{"frequency_cm-1": -36, "symmetry": "T2u", "allowed_in": "neither Raman nor infrared", "gruneisen_parameter": null, "slope_cm-1_per_GPa": null, "kinetic_energy_and_motion": "Ir 100%"}, {"frequency_cm-1": 78, "symmetry": "T1u", "allowed_in": "infrared", "gruneisen_parameter": null, "slope_cm-1_per_GPa": null, "kinetic_energy_and_motion": "Th 60%, Ir 40%"}, {"frequency_cm-1": 97, "symmetry": "T2g", "allowed_in": "Raman", "gruneisen_parameter": null, "slope_cm-1_per_GPa": null, "kinetic_energy_and_motion": "Th 100%"}, {"frequency_cm-1": 103, "symmetry": "Eu", "allowed_in": "neither Raman nor infrared", "gruneisen_parameter": null, "slope_cm-1_per_GPa": null, "kinetic_energy_and_motion": "Ir 100%"}, {"frequency_cm-1": 162, "symmetry": "T1u", "allowed_in": "infrared", "gruneisen_parameter": null, "slope_cm-1_per_GPa": null, "kinetic_energy_and_motion": "Ir 98%"}, {"frequency_cm-1": 205, "symmetry": "A2u", "allowed_in": "neither Raman nor infrared", "gruneisen_parameter": null, "slope_cm-1_per_GPa": null, "kinetic_energy_and_motion": "Ir 100%"}], "bulk_modulus_GPa": 216}, "ground_state": {"method": "r²SCAN", "program": "dft", "energy_above_hull_meV_per_atom": 7, "magnetic_order": "none"}, "notes_on_the_results": {"notes": ["If it's really a metal, free electrons largely hide the infrared lines.", "An imaginary frequency means that in r²SCAN the crystal would distort along that vibration. Moving the atoms along the vibration at 36i cm⁻¹ would lower the space group to I-42d, R32 or Ima2, or further, depending on how its components are combined.", "No shift counts as a value, since the structure is unstable as calculated.", "Its harmonic spectrum, by frozen waves, has a mode of 32i cm⁻¹ at Γ, so the crystal may distort at 0 K, and all of this is for the undistorted structure."]}, "run_times": {"this_property": ["r²SCAN relaxation in a fixed cell, 3 runs (6 atoms, 9×9×9 k-mesh, 1 step): 8 to 9 s each on 4 vCPUs (Intel Xeon), summing to 26 s.", "r²SCAN DFPT Γ-point phonons with their ground state, 3 runs (6 atoms, 9×9×9 k-mesh): 58 s to 2.0 min each on 16 vCPUs, summing to 3.9 min.", "Together these used 65 vCPU-minutes."]}}